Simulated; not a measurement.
{"formula": "SmAuSb2", "space_group": "P4/nmm", "property": "orbital make-up of the electronic states", "method": {"name": "r²SCAN+rVV10, with Löwdin's projections of the states", "program": "our DFT code", "known_error": "In our tests on 61 crystals, our DFT code and VASP agreed within 0.05 eV on a centre and 1 point on a share nine times in ten, but another choice of orbitals often changes a share by 10 to 60% of itself, and typically moves a centre by 0.1 eV, or by 0.3 for an early metal's d and 0.7 for a metal's p."}, "notes": ["Our DFT code projects the states on free atoms' orbitals, made orthogonal by Löwdin's method, and our own script averages over energy, so counts and shares are approximate.", "A shell's centre is the mean energy of the middle 80% of its filled states, over all its element's atoms, and its marks are the means around their 10% and 90% points. Its count includes its share of the bonds, so a formally empty shell has one too.", "Energies are from the Fermi level, and states are counted down to −12 eV, or −17 for Sm 5d, Sb 5s and Sb 5p. A shell may have gaps between its marks, so its centre is a mean and needn't be a level. Weight in a distant band can pull a mark far out, and the centre too.", "Densities of states are of both spins, and are converged to about 5%, except beside narrow peaks and in dips. Those at the Fermi level are averaged over about 0.1 eV, so beside a steep edge they take in its tail.", "The rest of the states lies in shells that aren't named, such as most elements' outer s, or in no orbital, as between the atoms. Most metals' empty p shells aren't projected on, so their neighbours' counts and shares take in part of that weight.", "The d shell of Sm is wide enough to take in part of the neighbours' states, so its weight in the filled states and at the Fermi level can be too high.", "These states are calculated without spin–orbit coupling, which would split Au 5d and Sb 5p.", "The remaining notes are on the crystal's structure and ground state.", "Sm is calculated as trivalent, with its 4f electrons held in the core, so their moment and levels are left out. Its PAW file is pslibrary's, regenerated with an added f projector that was set by agreement with VASP.", "The ground state's values with spin–orbit coupling are our DFT code's without it, plus the changes that VASP finds in r²SCAN, since our DFT code can't add it with our PAW files that hold 4f electrons in the core."], "structure": {"origin_choice": 2, "cell": {"a": 4.365, "c": 10.275}, "sites": [["Sm", "2c", 0.25, 0.25, 0.2568], ["Au", "2a", 0.75, 0.25, 0], ["Sb", "2b", 0.75, 0.25, 0.5], ["Sb", "2c", 0.25, 0.25, 0.8219]], "relaxed_in": "r²SCAN+rVV10", "starting_structure": "a calculated one from the Materials Project"}, "values": {"filled_shells": {"Sm 5d": {"electrons_per_atom": 2.4, "centre_eV": -2.79, "lower_mark_eV": null, "upper_mark_eV": -0.6}, "Au 5d": {"electrons_per_atom": 9.7, "centre_eV": -4.85, "lower_mark_eV": -6.1, "upper_mark_eV": -3.0}, "Sb 5s": {"electrons_per_atom": 1.6, "centre_eV": -9.52, "lower_mark_eV": -11.2, "upper_mark_eV": -4.4}, "Sb 5p": {"electrons_per_atom": 3.5, "centre_eV": -3.08, "lower_mark_eV": -6.5, "upper_mark_eV": -0.7}}, "states_at_the_fermi_level_per_eV_per_atom": 0.3, "mean_states_per_eV_per_atom_in_ranges_from_the_fermi_level": {"−1.5 to 0 eV": 0.46, "−0.3 to 0 eV": 0.32, "0 to 0.3 eV": 0.2, "0 to 1.5 eV": 0.27}, "shares_at_the_fermi_level_percent": {"Sb 5p": 61, "Sm 5d": 21, "Au 5d": 6, "Sb 5s": 5, "the rest": 7}, "states_at_the_fermi_level_per_eV_per_atom_of_its_element": {"Sm 5d": 0.26, "Au 5d": 0.073, "Sb 5s": 0.029, "Sb 5p": 0.36}}, "ground_state": {"method": "r²SCAN+rVV10", "program": "our DFT code", "energy_above_hull_meV_per_atom": 41, "magnetic_order_without_4f_moments": "none"}, "notes_on_the_results": {"notes": ["Part of Sm 5d lies far down, among the s bands, which pull its lower mark down to −8.3 eV, so that isn't given as a value.", "Within 1.5 eV of the Fermi level the density of states, per eV and atom and averaged over about 0.1 eV, is highest (0.75) at the upper end of that range. Within 1.5 eV of the Fermi level it is lowest (0.14) at +0.45 eV.", "The remaining notes are on the crystal's structure and ground state.", "Only estimates put some other structures of this formula higher, so one may still be lower. They rest on stored DFT results in VASP's r²SCAN, shifted by a fit to the scale of our DFT code's r²SCAN+rVV10. Only the shift depends on structures that a learned potential relaxed."]}, "run_times": {"this_property": ["Our DFT code, r²SCAN+rVV10 single point with density of states (8 atoms, 256 k-points, 1,575-point k-mesh for the density of states): 15 s on 16 vCPUs (AMD EPYC)."]}}